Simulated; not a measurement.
{"formula": "CeO2", "space_group": "Fm-3m", "property": "the optical frequencies, with the atoms that move in each", "method": {"name": "lattice dynamics at Γ, starting from the crystal as relaxed in MS2", "program": "VASP 6.6.1", "run_in": "MS2", "as_run": ["VASP calculated the vibrations at Γ from displacements in MS2, for the relaxed crystal."], "in_general": "The harmonic frequencies at the zone centre of the primitive cell are calculated in the ground state's own method and magnetic order, for a metal or an insulator. They leave out the longitudinal shift, anharmonicity and the rest of the zone, so they can't show that a crystal is stable. Against 15 or more crystals' measurements, r²SCAN's and HSE06's highest frequency was typically 2 or 3% off, more if soft. Our DFT code gives the force constants, or VASP the forces on displaced atoms, from which our own scripts take them. The scripts impose the crystal's symmetry and the acoustic sum rule, and find the modes."}, "notes": ["VASP calculated the vibrations at Γ from displacements in MS2, for the relaxed crystal."], "structure": {"cell": {"a": 5.413}, "sites": [["Ce", "4a", 0, 0, 0], ["O", "8c", 0.25, 0.25, 0.25]], "relaxed_in": "MS2", "starting_structure": "a measured one from the Crystallography Open Database"}, "values": {"lowest_optical_vibration_at_Γ_in_cm⁻¹": 267, "highest_vibration_at_Γ_without_the_longitudinal_shift_in_cm⁻¹": 435}, "notes_on_the_results": {"notes": ["Optical vibrations at Γ in cm⁻¹, each with the element that has the largest share of its kinetic energy: 267 (×3, 81% O), 435 (×3, 100% O). In a polar crystal these are the transverse frequencies.", "Each element's frequency in cm⁻¹, if one of its atoms moved in every primitive cell, all in step, with the other atoms held, as a root mean square over sites and directions: Ce 115 and O 351. That leaves out the forces between an atom and its own copies, the nearest 3.8 Å away, so an atom that moved alone could be far faster. The root mean square of all the frequencies at Γ, with the three acoustic ones as zero, is 295 cm⁻¹."]}, "run_times": {"this_calculation": ["VASP, MS2 forces in one displaced cell for Γ phonons, 2 runs (3 atoms, 7×7×7 k-mesh): 30 to 46 s each on 16 vCPUs (AMD EPYC)."]}}